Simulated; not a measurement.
{"material": "RhTe₂ on Si(111)", "family": "metallic compounds on silicon and germanium", "design": {"semiconductor": "Si", "face": "(111)", "contact": "RhTe2"}, "name": "RhTe₂ on Si(111)", "semiconductor": "Si", "semiconductor_face": "(111)", "contact": "RhTe2", "contact_structure": "relaxed from COD 1538719", "contact_space_group": "P-3m1", "spin": "none, so any magnetic order is left out", "terminating_element": null, "segregated_element": null, "method": "Periodic cells of alternating semiconductor and contact, each with two interfaces and its own orientation of the contact, which takes the strain. The learned potential PET-MAD chose each cell's endings and arrangement. Our DFT code then relaxed all but the semiconductor's middle in r²SCAN (PAW, 480 eV). A barrier joins r²SCAN's Fermi level to the bulk's HSE06 band edges through the electrostatic potential in that middle, with spin–orbit coupling in the valence edge. It and the interface energy are means of the cell's two interfaces. The interface energy is against the bulk semiconductor and the strained contact, whose strain energy is the learned potential's, at the chemical potentials given, which are in the middle of any range that is left free, and against the pure element for any added atoms. That with no reservoir has each cell at the potentials that favour it least, of those that the two crystals allow. A relaxation has settled once its forces are under 0.12 eV/Å and the next step promises under 0.03 eV, or once they are under 0.35 eV/Å and two steps have gained under 0.03 eV.", "check_against_measurements": {"summary": "This method failed its comparison with measurements on such contacts. Against published barriers of 12 compound contacts on Si and Ge, half of them sputtered nitrides and most with one reading, it was 0.30 eV off (root mean square). The difference between two contacts was 0.36 eV off, which is worse than the 0.26 eV of predicting none, and had the right sign in only 7 of 18 pairs that differ by 0.2 eV or more. Three of the nitrides, including the worst miss, had an amorphous layer at the interface, which the calculation lacks, but it fails without them too. SiGe and interface energies are unchecked. So these values are this method's, and aren't known to be a real contact's.", "properties": {}}, "notes": ["every interface is clean and at 0 K; the search lets the outer 3 to 4 Å of each crystal mix, which for a reactive metal can take up most or all of the contact, as that may be only 11 Å thick", "the search is short and can miss the lowest arrangement, and the barriers have no image lowering or band bending", "the k-mesh is shifted to leave out the zone's centre, so states at a band's very edge aren't sampled; a negative barrier means that the Fermi level lies in the band, and its size is rough", "VASP supplied the band edges' small steps from the k-mesh to the true extrema, and the spin–orbit shift"], "caution": "Some of these results are doubtful; see the notes after them.", "electron_barrier_eV": 0.46, "hole_barrier_eV": 0.66, "hse06_band_gap_eV": 1.12, "interface_energy_J_per_m2": 0.19, "interface_energy_with_no_reservoir_J_per_m2": 0.78, "values_are": "means over the cells", "cells_without_a_result": 0, "barrier_standard_error_eV": 0.16, "barrier_standard_error_is": "from these cells' scatter", "chemical_potentials_against_the_elements_eV": {"Si": 0.0, "Rh": -0.65, "Te": -0.33}, "cells": [{"contact_face": "(0001)", "contact_strains_percent": [-2.3, -2.3], "area_angstrom2": 38.4, "formula": "Rh12Si42Te12", "electron_barrier_eV": 0.28, "hole_barrier_eV": 0.84, "interface_energy_J_per_m2": 0.06, "rough_electron_barriers_at_the_semiconductors_upper_and_lower_faces_from_the_field_in_its_middle_eV": [0.19, 0.37], "depth_of_the_deepest_atom_whose_bonding_differs_from_the_bulks_angstrom": 4.0, "k_mesh": [6, 6, 1], "largest_force_eV_per_angstrom": 0.116, "relaxation_settled": true, "thickest_mixed_layer_angstrom": 1.0, "contact_atoms": 24, "contact_atoms_over_3.6_angstrom_from_the_semiconductors": 9, "structure_from_the_learned_potential": {"lattice_angstrom": [[0.0, 6.662, 0.0], [-5.77, -3.331, 0.0], [-0.009, 2.247, 34.928]], "species": ["Te", "Te", "Te", "Rh", "Rh", "Rh", "Si", "Si", "Si", "Rh", "Si", "Si", "Si", "Si", "Si", "Si", "Si", "Si", "Si", "Si", "Si", "Si", "Si", "Si", "Si", "Si", "Si", "Si", "Si", "Si", "Si", "Si", "Si", "Si", "Si", "Si", "Si", "Si", "Si", "Si", "Si", "Si", "Si", "Si", "Si", "Si", "Rh", "Rh", "Si", "Si", "Si", "Rh", "Rh", "Rh", "Te", "Te", "Te", "Te", "Te", "Te", "Rh", "Rh", "Rh", "Te", "Te", "Te"], "cartesian_positions_angstrom": [[-5.767, 1.118, -13.343], [-1.919, 1.114, -12.977], [-3.84, 4.448, -12.978], [-3.991, 2.142, -11.606], [-5.764, -0.934, -11.609], [-1.769, 5.472, -11.602], [-2.044, 3.264, -10.69], [-3.716, -0.065, -10.69], [-5.765, -3.179, -10.687], [-5.764, 1.112, -9.736], [-1.91, 3.342, -8.287], [-3.846, 0.011, -8.288], [-5.761, 3.326, -8.287], [-1.914, 1.116, -7.492], [-3.84, 4.448, -7.491], [-5.762, 1.116, -7.396], [-1.923, 1.11, -5.104], [-3.846, -2.221, -5.104], [0.0, 4.442, -5.104], [0.0, 2.221, -4.318], [-1.923, -1.11, -4.318], [-3.846, 2.221, -4.318], [0.0, 2.221, -1.963], [-1.923, -1.11, -1.963], [-3.846, 2.221, -1.963], [-3.846, 0.0, -1.178], [0.0, 6.662, -1.178], [-1.923, 3.331, -1.178], [-3.846, 0.0, 1.178], [0.0, 6.662, 1.178], [-1.923, 3.331, 1.178], [-1.923, 1.11, 1.963], [-3.846, -2.221, 1.963], [0.0, 4.442, 1.963], [-1.923, 1.11, 4.318], [-3.846, -2.221, 4.318], [0.0, 4.442, 4.318], [0.0, 2.221, 5.104], [-1.923, -1.11, 5.104], [-3.846, 2.221, 5.104], [-3.858, 2.218, 7.419], [-1.936, -1.113, 7.419], [-0.01, 2.221, 7.538], [-0.012, 6.633, 8.305], [-3.833, 0.012, 8.308], [-1.958, 3.342, 8.311], [-3.853, 2.218, 9.811], [-1.931, -1.112, 9.812], [-5.777, -3.213, 10.771], [-3.952, -0.056, 10.776], [-1.831, 3.275, 10.779], [-0.008, 4.547, 11.633], [-3.77, 4.392, 11.632], [-2.016, 1.061, 11.632], [-5.779, -1.106, 13.054], [-3.854, 2.223, 13.264], [-1.932, -1.109, 13.264], [-3.86, 0.018, 16.101], [-1.928, 3.347, 16.101], [-0.01, 0.026, 16.067], [-0.011, 4.492, 17.531], [-3.868, -2.218, 17.531], [-1.922, 1.112, 17.533], [-3.849, 2.237, 18.98], [-1.942, -1.096, 18.981], [-0.01, 2.252, 18.968]]}, "structure_relaxed_in_r2scan": {"lattice_angstrom": [[0.0, 6.662, 0.0], [-5.77, -3.331, 0.0], [-0.344, 2.434, 35.078]], "species": ["Te", "Te", "Te", "Rh", "Rh", "Rh", "Si", "Si", "Si", "Rh", "Si", "Si", "Si", "Si", "Si", "Si", "Si", "Si", "Si", "Si", "Si", "Si", "Si", "Si", "Si", "Si", "Si", "Si", "Si", "Si", "Si", "Si", "Si", "Si", "Si", "Si", "Si", "Si", "Si", "Si", "Si", "Si", "Si", "Si", "Si", "Si", "Rh", "Rh", "Si", "Si", "Si", "Rh", "Rh", "Rh", "Te", "Te", "Te", "Te", "Te", "Te", "Rh", "Rh", "Rh", "Te", "Te", "Te"], "cartesian_positions_angstrom": [[-5.749, 1.104, -13.308], [-1.93, 1.141, -12.97], [-3.874, 4.444, -12.966], [-3.984, 2.157, -11.539], [-5.782, -0.949, -11.538], [-1.803, 5.488, -11.626], [-2.045, 3.296, -10.714], [-3.718, -0.072, -10.71], [-5.793, -3.2, -10.716], [-5.784, 1.127, -9.68], [-1.926, 3.353, -8.268], [-3.87, 0.018, -8.285], [-5.785, 3.333, -8.268], [-1.939, 1.126, -7.498], [-3.863, 4.455, -7.498], [-5.781, 1.123, -7.38], [-1.923, 1.11, -5.104], [-3.846, -2.221, -5.104], [0.0, 4.442, -5.104], [0.0, 2.221, -4.318], [-1.923, -1.11, -4.318], [-3.846, 2.221, -4.318], [0.0, 2.221, -1.963], [-1.923, -1.11, -1.963], [-3.846, 2.221, -1.963], [-3.846, 0.0, -1.178], [0.0, 6.662, -1.178], [-1.923, 3.331, -1.178], [-3.846, 0.0, 1.178], [0.0, 6.662, 1.178], [-1.923, 3.331, 1.178], [-1.923, 1.11, 1.963], [-3.846, -2.221, 1.963], [0.0, 4.442, 1.963], [-1.923, 1.11, 4.318], [-3.846, -2.221, 4.318], [0.0, 4.442, 4.318], [0.0, 2.221, 5.104], [-1.923, -1.11, 5.104], [-3.846, 2.221, 5.104], [-3.853, 2.222, 7.407], [-1.932, -1.114, 7.407], [-0.015, 2.224, 7.542], [-0.0, 6.631, 8.26], [-3.826, 0.009, 8.257], [-1.949, 3.341, 8.277], [-3.814, 2.22, 9.775], [-1.899, -1.141, 9.773], [-5.758, -3.233, 10.766], [-3.928, -0.061, 10.753], [-1.818, 3.268, 10.804], [0.025, 4.548, 11.629], [-3.751, 4.39, 11.614], [-2.009, 1.032, 11.626], [-5.754, -1.124, 13.02], [-3.827, 2.202, 13.256], [-1.9, -1.119, 13.266], [-3.866, 0.025, 16.122], [-1.943, 3.353, 16.13], [0.008, 0.013, 16.125], [-0.026, 4.471, 17.554], [-3.865, -2.189, 17.553], [-1.913, 1.109, 17.522], [-3.846, 2.232, 18.949], [-1.926, -1.081, 18.992], [-0.02, 2.231, 18.984]]}}, {"contact_face": "(0001)", "contact_strains_percent": [-2.3, -2.3], "area_angstrom2": 38.4, "formula": "Rh9Si48Te12", "electron_barrier_eV": 0.32, "hole_barrier_eV": 0.8, "interface_energy_J_per_m2": 0.17, "k_mesh": [6, 6, 1], "largest_force_eV_per_angstrom": 0.018, "relaxation_settled": true, "thickest_mixed_layer_angstrom": 0.0, "contact_atoms": 21, "contact_atoms_over_3.6_angstrom_from_the_semiconductors": 9, "structure_from_the_learned_potential": {"lattice_angstrom": [[0.0, 6.662, 0.0], [-5.77, -3.331, 0.0], [-1.942, -3.34, 37.164]], "species": ["Te", "Te", "Te", "Rh", "Rh", "Rh", "Si", "Si", "Si", "Si", "Si", "Si", "Si", "Si", "Si", "Si", "Si", "Si", "Si", "Si", "Si", "Si", "Si", "Si", "Si", "Si", "Si", "Si", "Si", "Si", "Si", "Si", "Si", "Si", "Si", "Si", "Si", "Si", "Si", "Si", "Si", "Si", "Si", "Si", "Si", "Si", "Si", "Si", "Si", "Si", "Si", "Si", "Si", "Si", "Rh", "Rh", "Rh", "Te", "Te", "Te", "Te", "Te", "Te", "Rh", "Rh", "Rh", "Te", "Te", "Te"], "cartesian_positions_angstrom": [[-3.85, 4.444, -12.37], [-1.927, 1.114, -12.37], [-0.003, 4.445, -12.37], [-0.005, 6.668, -10.753], [-1.928, 3.336, -10.753], [-3.851, 0.005, -10.753], [-3.851, 2.226, -10.182], [-0.005, 2.226, -10.182], [-1.928, 5.557, -10.181], [-1.913, 3.33, -8.333], [-5.76, 3.331, -8.333], [-3.837, -0.001, -8.333], [-3.836, 4.44, -7.454], [-1.913, 1.108, -7.454], [-5.76, 1.109, -7.454], [-1.923, 1.11, -5.104], [-3.846, -2.221, -5.104], [0.0, 4.442, -5.104], [0.0, 2.221, -4.318], [-1.923, -1.11, -4.318], [-3.846, 2.221, -4.318], [0.0, 2.221, -1.963], [-1.923, -1.11, -1.963], [-3.846, 2.221, -1.963], [-3.846, 0.0, -1.178], [0.0, 6.662, -1.178], [-1.923, 3.331, -1.178], [-3.846, 0.0, 1.178], [0.0, 6.662, 1.178], [-1.923, 3.331, 1.178], [-1.923, 1.11, 1.963], [-3.846, -2.221, 1.963], [0.0, 4.442, 1.963], [-1.923, 1.11, 4.318], [-3.846, -2.221, 4.318], [0.0, 4.442, 4.318], [0.0, 2.221, 5.104], [-1.923, -1.11, 5.104], [-3.846, 2.221, 5.104], [-5.774, -1.115, 7.459], [-1.927, 5.55, 7.459], [-3.848, 2.217, 7.459], [-5.772, 3.327, 8.247], [-1.926, 3.329, 8.247], [-3.851, -0.004, 8.247], [-5.776, 3.327, 10.596], [-1.93, 3.327, 10.596], [-3.853, -0.004, 10.596], [-0.007, 4.438, 11.472], [-1.93, 1.106, 11.472], [-3.854, 4.438, 11.473], [-1.934, -1.111, 13.335], [-0.011, 2.22, 13.335], [-3.858, 2.22, 13.336], [-1.934, 1.109, 13.892], [-0.011, 4.44, 13.892], [-3.858, 4.44, 13.892], [-3.86, -0.002, 15.511], [-0.013, -0.002, 15.511], [-1.936, 3.328, 15.511], [-3.866, -2.218, 18.782], [-0.02, 4.444, 18.782], [-1.943, 1.113, 18.782], [-3.866, 0.0, 20.238], [-0.019, 0.0, 20.238], [-1.942, 3.331, 20.238], [-1.942, -1.108, 21.666], [-3.865, 2.223, 21.666], [-0.018, 2.223, 21.666]]}, "structure_relaxed_in_r2scan": {"lattice_angstrom": [[0.0, 6.662, 0.0], [-5.77, -3.331, 0.0], [-1.921, -3.346, 36.954]], "species": ["Te", "Te", "Te", "Rh", "Rh", "Rh", "Si", "Si", "Si", "Si", "Si", "Si", "Si", "Si", "Si", "Si", "Si", "Si", "Si", "Si", "Si", "Si", "Si", "Si", "Si", "Si", "Si", "Si", "Si", "Si", "Si", "Si", "Si", "Si", "Si", "Si", "Si", "Si", "Si", "Si", "Si", "Si", "Si", "Si", "Si", "Si", "Si", "Si", "Si", "Si", "Si", "Si", "Si", "Si", "Rh", "Rh", "Rh", "Te", "Te", "Te", "Te", "Te", "Te", "Rh", "Rh", "Rh", "Te", "Te", "Te"], "cartesian_positions_angstrom": [[-3.839, 4.438, -12.352], [-1.916, 1.107, -12.352], [0.008, 4.438, -12.352], [0.013, 6.656, -10.743], [-1.91, 3.325, -10.743], [-3.834, -0.006, -10.743], [-3.835, 2.215, -10.284], [0.012, 2.215, -10.284], [-1.911, 5.546, -10.284], [-1.934, 3.337, -8.325], [-5.78, 3.338, -8.325], [-3.857, 0.006, -8.325], [-3.853, 4.446, -7.452], [-1.93, 1.114, -7.452], [-5.777, 1.115, -7.452], [-1.923, 1.11, -5.104], [-3.846, -2.221, -5.104], [0.0, 4.442, -5.104], [0.0, 2.221, -4.318], [-1.923, -1.11, -4.318], [-3.846, 2.221, -4.318], [0.0, 2.221, -1.963], [-1.923, -1.11, -1.963], [-3.846, 2.221, -1.963], [-3.846, 0.0, -1.178], [0.0, 6.662, -1.178], [-1.923, 3.331, -1.178], [-3.846, 0.0, 1.178], [0.0, 6.662, 1.178], [-1.923, 3.331, 1.178], [-1.923, 1.11, 1.963], [-3.846, -2.221, 1.963], [0.0, 4.442, 1.963], [-1.923, 1.11, 4.318], [-3.846, -2.221, 4.318], [0.0, 4.442, 4.318], [0.0, 2.221, 5.104], [-1.923, -1.11, 5.104], [-3.846, 2.221, 5.104], [-5.777, -1.111, 7.462], [-1.93, 5.553, 7.462], [-3.852, 2.221, 7.462], [-5.772, 3.328, 8.248], [-1.926, 3.33, 8.248], [-3.85, -0.002, 8.248], [-5.768, 3.326, 10.599], [-1.921, 3.326, 10.599], [-3.845, -0.005, 10.599], [0.004, 4.435, 11.472], [-1.919, 1.104, 11.472], [-3.843, 4.435, 11.472], [-1.962, -1.096, 13.46], [-0.039, 2.235, 13.46], [-3.885, 2.235, 13.46], [-1.964, 1.126, 13.889], [-0.041, 4.457, 13.889], [-3.887, 4.457, 13.889], [-3.879, 0.011, 15.516], [-0.032, 0.011, 15.517], [-1.956, 3.342, 15.517], [-3.84, -2.23, 18.76], [0.006, 4.432, 18.76], [-1.917, 1.101, 18.76], [-3.831, -0.015, 20.203], [0.016, -0.015, 20.203], [-1.908, 3.316, 20.203], [-1.904, -1.128, 21.607], [-3.827, 2.204, 21.607], [0.02, 2.204, 21.607]]}}, {"contact_face": "(0001)", "contact_strains_percent": [-2.3, -2.3], "area_angstrom2": 89.7, "formula": "Rh23Si99Te27", "electron_barrier_eV": 0.77, "hole_barrier_eV": 0.35, "interface_energy_J_per_m2": 0.36, "rough_electron_barriers_at_the_semiconductors_upper_and_lower_faces_from_the_field_in_its_middle_eV": [0.98, 0.56], "depth_of_the_deepest_atom_whose_bonding_differs_from_the_bulks_angstrom": 3.9, "k_mesh": [4, 4, 1], "largest_force_eV_per_angstrom": 0.085, "relaxation_settled": true, "thickest_mixed_layer_angstrom": 1.3, "contact_atoms": 50, "contact_atoms_over_3.6_angstrom_from_the_semiconductors": 21, "structure_from_the_learned_potential": {"lattice_angstrom": [[-1.923, 9.993, 0.0], [-7.693, -6.662, 0.0], [-2.951, -5.016, 35.269]], "species": ["Te", "Te", "Te", "Te", "Te", "Te", "Rh", "Si", "Si", "Rh", "Rh", "Rh", "Rh", "Si", "Rh", "Si", "Rh", "Si", "Si", "Si", "Rh", "Si", "Si", "Si", "Si", "Si", "Si", "Si", "Si", "Si", "Si", "Si", "Si", "Si", "Si", "Si", "Si", "Si", "Si", "Si", "Si", "Si", "Si", "Si", "Si", "Si", "Si", "Si", "Si", "Si", "Si", "Si", "Si", "Si", "Si", "Si", "Si", "Si", "Si", "Si", "Si", "Si", "Si", "Si", "Si", "Si", "Si", "Si", "Si", "Si", "Si", "Si", "Si", "Si", "Si", "Si", "Si", "Si", "Si", "Si", "Si", "Si", "Si", "Si", "Si", "Si", "Si", "Si", "Si", "Si", "Si", "Si", "Si", "Si", "Si", "Si", "Si", "Si", "Si", "Si", "Si", "Si", "Si", "Si", "Si", "Rh", "Si", "Si", "Si", "Si", "Rh", "Si", "Rh", "Rh", "Rh", "Si", "Si", "Si", "Rh", "Rh", "Rh", "Te", "Te", "Te", "Te", "Te", "Te", "Te", "Te", "Te", "Te", "Te", "Te", "Te", "Te", "Rh", "Rh", "Rh", "Rh", "Rh", "Rh", "Rh", "Te", "Te", "Te", "Te", "Te", "Te", "Te"], "cartesian_positions_angstrom": [[-7.148, -4.608, -13.027], [-2.306, 4.75, -13.01], [-5.88, -0.288, -12.993], [-2.386, 0.735, -12.486], [-5.695, 6.09, -12.348], [-1.626, 8.063, -12.187], [-7.568, -2.16, -11.826], [-5.286, -2.087, -11.071], [-3.436, 3.902, -10.858], [-3.38, 6.366, -10.835], [-0.277, 0.304, -10.778], [-7.094, 0.691, -10.809], [-4.23, -0.136, -10.706], [-2.131, -1.288, -10.575], [-5.999, -4.167, -10.61], [-7.64, 3.0, -10.487], [-5.684, 4.246, -10.45], [-1.14, 5.816, -10.371], [-8.242, -3.794, -10.371], [-5.125, 2.021, -10.22], [-2.583, 1.935, -10.044], [-3.777, 6.682, -8.443], [-1.929, 9.971, -8.387], [-7.671, 0.089, -8.359], [-3.884, -0.073, -8.342], [-5.734, -3.438, -8.356], [-1.928, 3.31, -8.142], [-5.723, 3.425, -8.151], [-7.61, -2.208, -7.52], [-3.822, -2.295, -7.507], [-1.933, 1.044, -7.479], [-1.918, 7.786, -7.479], [-5.724, 1.119, -7.45], [-7.737, 4.404, -7.424], [-3.803, 4.535, -7.416], [-7.693, -2.221, -5.104], [-1.923, 7.773, -5.104], [-5.77, 1.11, -5.104], [-7.693, 4.442, -5.104], [-1.923, 1.11, -5.104], [-3.846, 4.442, -5.104], [-3.846, -2.221, -5.104], [-5.77, -1.11, -4.318], [-7.693, 2.221, -4.318], [-3.846, 2.221, -4.318], [-5.77, 5.552, -4.318], [-7.693, -4.442, -4.318], [-1.923, 5.552, -4.318], [-1.923, -1.11, -4.318], [-5.77, -1.11, -1.963], [-7.693, 2.221, -1.963], [-3.846, 2.221, -1.963], [-5.77, 5.552, -1.963], [-7.693, -4.442, -1.963], [-1.923, 5.552, -1.963], [-1.923, -1.11, -1.963], [-3.846, 0.0, -1.178], [-5.77, 3.331, -1.178], [-1.923, 3.331, -1.178], [-3.846, 6.662, -1.178], [-5.77, -3.331, -1.178], [-7.693, 0.0, -1.178], [-1.923, 9.993, -1.178], [-3.846, 0.0, 1.178], [-5.77, 3.331, 1.178], [-1.923, 3.331, 1.178], [-3.846, 6.662, 1.178], [-5.77, -3.331, 1.178], [-7.693, 0.0, 1.178], [-1.923, 9.993, 1.178], [-1.923, 1.11, 1.963], [-3.846, 4.442, 1.963], [-7.693, -2.221, 1.963], [-1.923, 7.773, 1.963], [-3.846, -2.221, 1.963], [-5.77, 1.11, 1.963], [-7.693, 4.442, 1.963], [-1.923, 1.11, 4.318], [-3.846, 4.442, 4.318], [-7.693, -2.221, 4.318], [-1.923, 7.773, 4.318], [-3.846, -2.221, 4.318], [-5.77, 1.11, 4.318], [-7.693, 4.442, 4.318], [-7.693, -4.442, 5.104], [-1.923, 5.552, 5.104], [-5.77, -1.11, 5.104], [-7.693, 2.221, 5.104], [-1.923, -1.11, 5.104], [-3.846, 2.221, 5.104], [-5.77, 5.552, 5.104], [-1.95, -1.088, 7.382], [-5.733, -1.08, 7.43], [-5.74, 5.453, 7.452], [-1.918, 5.522, 7.44], [-7.75, 2.212, 7.499], [-3.841, 2.223, 7.515], [-7.707, -4.472, 7.627], [-3.851, 6.685, 8.086], [-5.667, -3.312, 8.14], [-7.7, -0.051, 8.23], [-5.817, 3.251, 8.384], [-3.814, -0.014, 8.331], [-2.023, 9.904, 8.416], [-1.93, 3.378, 8.442], [-6.795, -3.409, 10.176], [-4.011, 7.41, 10.293], [-7.94, -0.966, 10.43], [-8.157, 1.762, 11.036], [-4.591, -2.804, 10.668], [-3.549, -0.517, 10.583], [-4.068, 3.961, 10.656], [-6.207, 3.137, 10.76], [-0.679, -0.494, 10.8], [-1.808, 3.756, 10.833], [-6.513, -5.641, 10.882], [-2.164, 1.375, 11.111], [-5.145, 1.086, 11.348], [-2.16, 6.725, 11.697], [-5.996, -1.144, 11.784], [-5.029, 5.698, 11.84], [-7.476, -3.245, 12.68], [-6.888, 4.234, 13.099], [-2.926, 4.659, 13.185], [-3.053, 8.715, 13.261], [-3.907, -2.142, 13.383], [-3.566, 1.522, 13.454], [-7.607, 0.332, 13.309], [-5.676, -3.997, 16.396], [-4.049, 7.382, 16.467], [-5.11, -0.148, 16.381], [-8.155, 2.187, 16.429], [-1.502, 1.226, 16.385], [-4.599, 3.618, 16.415], [-1.002, 5.04, 16.37], [-5.442, 5.646, 17.896], [-1.83, 7.072, 17.84], [-2.909, -0.487, 17.821], [-5.946, 1.872, 17.874], [-7.02, -5.743, 17.884], [-2.369, 3.276, 17.796], [-6.494, -1.899, 17.793], [-6.774, 3.909, 19.372], [-3.207, 5.317, 19.283], [-4.314, -2.213, 19.259], [-7.334, 0.121, 19.278], [-2.646, 9.149, 19.287], [-3.724, 1.564, 19.294], [-7.857, -3.643, 19.244]]}, "structure_relaxed_in_r2scan": {"lattice_angstrom": [[-1.923, 9.993, 0.0], [-7.693, -6.662, 0.0], [-3.179, -5.176, 35.546]], "species": ["Te", "Te", "Te", "Te", "Te", "Te", "Rh", "Si", "Si", "Rh", "Rh", "Rh", "Rh", "Si", "Rh", "Si", "Rh", "Si", "Si", "Si", "Rh", "Si", "Si", "Si", "Si", "Si", "Si", "Si", "Si", "Si", "Si", "Si", "Si", "Si", "Si", "Si", "Si", "Si", "Si", "Si", "Si", "Si", "Si", "Si", "Si", "Si", "Si", "Si", "Si", "Si", "Si", "Si", "Si", "Si", "Si", "Si", "Si", "Si", "Si", "Si", "Si", "Si", "Si", "Si", "Si", "Si", "Si", "Si", "Si", "Si", "Si", "Si", "Si", "Si", "Si", "Si", "Si", "Si", "Si", "Si", "Si", "Si", "Si", "Si", "Si", "Si", "Si", "Si", "Si", "Si", "Si", "Si", "Si", "Si", "Si", "Si", "Si", "Si", "Si", "Si", "Si", "Si", "Si", "Si", "Si", "Rh", "Si", "Si", "Si", "Si", "Rh", "Si", "Rh", "Rh", "Rh", "Si", "Si", "Si", "Rh", "Rh", "Rh", "Te", "Te", "Te", "Te", "Te", "Te", "Te", "Te", "Te", "Te", "Te", "Te", "Te", "Te", "Rh", "Rh", "Rh", "Rh", "Rh", "Rh", "Rh", "Te", "Te", "Te", "Te", "Te", "Te", "Te"], "cartesian_positions_angstrom": [[-7.256, -4.471, -13.106], [-2.314, 4.795, -12.947], [-5.909, -0.157, -12.927], [-2.388, 0.876, -12.486], [-5.658, 6.077, -12.358], [-1.66, 8.123, -12.152], [-7.553, -2.118, -11.835], [-5.277, -2.11, -11.062], [-3.465, 3.955, -10.777], [-3.356, 6.402, -10.854], [-0.356, 0.3, -10.7], [-7.112, 0.812, -10.781], [-4.21, -0.185, -10.695], [-2.132, -1.292, -10.556], [-6.032, -4.199, -10.709], [-7.701, 3.088, -10.472], [-5.725, 4.26, -10.411], [-1.124, 5.888, -10.39], [-8.244, -3.787, -10.396], [-5.1, 2.02, -10.116], [-2.601, 1.962, -10.052], [-3.778, 6.692, -8.435], [-1.952, 9.956, -8.334], [-7.676, 0.092, -8.333], [-3.887, -0.086, -8.323], [-5.738, -3.457, -8.416], [-1.952, 3.309, -8.138], [-5.724, 3.47, -8.134], [-7.602, -2.221, -7.537], [-3.837, -2.308, -7.515], [-1.945, 1.04, -7.463], [-1.925, 7.773, -7.464], [-5.721, 1.132, -7.467], [-7.759, 4.412, -7.415], [-3.8, 4.557, -7.408], [-7.693, -2.221, -5.104], [-1.923, 7.773, -5.104], [-5.77, 1.11, -5.104], [-7.693, 4.442, -5.104], [-1.923, 1.11, -5.104], [-3.846, 4.442, -5.104], [-3.846, -2.221, -5.104], [-5.77, -1.11, -4.318], [-7.693, 2.221, -4.318], [-3.846, 2.221, -4.318], [-5.77, 5.552, -4.318], [-7.693, -4.442, -4.318], [-1.923, 5.552, -4.318], [-1.923, -1.11, -4.318], [-5.77, -1.11, -1.963], [-7.693, 2.221, -1.963], [-3.846, 2.221, -1.963], [-5.77, 5.552, -1.963], [-7.693, -4.442, -1.963], [-1.923, 5.552, -1.963], [-1.923, -1.11, -1.963], [-3.846, 0.0, -1.178], [-5.77, 3.331, -1.178], [-1.923, 3.331, -1.178], [-3.846, 6.662, -1.178], [-5.77, -3.331, -1.178], [-7.693, 0.0, -1.178], [-1.923, 9.993, -1.178], [-3.846, 0.0, 1.178], [-5.77, 3.331, 1.178], [-1.923, 3.331, 1.178], [-3.846, 6.662, 1.178], [-5.77, -3.331, 1.178], [-7.693, 0.0, 1.178], [-1.923, 9.993, 1.178], [-1.923, 1.11, 1.963], [-3.846, 4.442, 1.963], [-7.693, -2.221, 1.963], [-1.923, 7.773, 1.963], [-3.846, -2.221, 1.963], [-5.77, 1.11, 1.963], [-7.693, 4.442, 1.963], [-1.923, 1.11, 4.318], [-3.846, 4.442, 4.318], [-7.693, -2.221, 4.318], [-1.923, 7.773, 4.318], [-3.846, -2.221, 4.318], [-5.77, 1.11, 4.318], [-7.693, 4.442, 4.318], [-7.693, -4.442, 5.104], [-1.923, 5.552, 5.104], [-5.77, -1.11, 5.104], [-7.693, 2.221, 5.104], [-1.923, -1.11, 5.104], [-3.846, 2.221, 5.104], [-5.77, 5.552, 5.104], [-1.942, -1.123, 7.372], [-5.722, -1.075, 7.43], [-5.727, 5.421, 7.443], [-1.902, 5.501, 7.444], [-7.747, 2.193, 7.497], [-3.842, 2.21, 7.518], [-7.699, -4.512, 7.642], [-3.839, 6.652, 8.079], [-5.632, -3.315, 8.098], [-7.68, -0.06, 8.236], [-5.822, 3.237, 8.383], [-3.792, -0.026, 8.288], [-2.018, 9.872, 8.396], [-1.94, 3.346, 8.427], [-6.875, -3.422, 10.05], [-4.058, 7.368, 10.268], [-8.042, -0.979, 10.425], [-8.224, 1.77, 11.025], [-4.638, -2.842, 10.618], [-3.618, -0.557, 10.518], [-4.111, 3.898, 10.67], [-6.29, 3.151, 10.763], [-0.732, -0.511, 10.768], [-1.88, 3.668, 10.805], [-6.552, -5.668, 10.69], [-2.267, 1.324, 11.062], [-5.154, 1.073, 11.33], [-2.207, 6.731, 11.711], [-6.048, -1.205, 11.709], [-5.085, 5.672, 11.834], [-7.465, -3.371, 12.596], [-6.907, 4.272, 13.098], [-2.91, 4.679, 13.178], [-3.133, 8.769, 13.233], [-3.957, -2.188, 13.331], [-3.584, 1.518, 13.51], [-7.624, 0.308, 13.249], [-5.707, -3.984, 16.46], [-4.23, 7.276, 16.62], [-5.169, -0.002, 16.595], [-8.268, 2.156, 16.442], [-1.351, 1.118, 16.594], [-4.573, 3.603, 16.446], [-1.044, 5.032, 16.462], [-5.628, 5.428, 18.069], [-1.931, 7.079, 17.866], [-2.948, -0.518, 17.959], [-6.114, 2.136, 18.005], [-6.728, -5.808, 18.089], [-2.376, 3.219, 17.839], [-6.504, -1.898, 17.816], [-6.757, 3.867, 19.828], [-3.252, 5.268, 19.3], [-4.365, -2.29, 19.328], [-7.386, 0.139, 19.272], [-2.626, 9.17, 19.365], [-3.839, 1.586, 19.33], [-7.844, -3.69, 19.277]]}}], "notes_on_the_results": {"notes": ["at hole barriers under 0.25 eV the Fermi level is inside r²SCAN's own valence band, whose holes may hold the barrier up", "the search could add or remove atoms at the chemical potentials given, as if from a reservoir, and the interface energy includes what that gained; had the two crystals been their only source, with pure elements left over, the same cells would give 0.78 J/m², or less if those elements reacted in turn"]}, "run_times": ["structure search with the learned potential PET-MAD, 3 runs (66 to 149 atoms): 323 to 778 s each on 16 vCPUs (AMD EPYC, Intel Xeon).", "r²SCAN relaxation in our DFT code, 3 runs (66 to 149 atoms): 26 to 248 s each on 16 vCPUs (AMD EPYC).", "r²SCAN single point in our DFT code (66 atoms): 266 s on 16 vCPUs (Intel Xeon).", "r²SCAN single point in our DFT code, 2 runs (69 to 149 atoms): 53 to 276 s each on 16 vCPUs (AMD EPYC, Intel Xeon)."]}